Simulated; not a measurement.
{"formula": "Hf3MnAl3Ge2", "space_group": "P-62m", "property": "electric field gradients and quadrupole couplings", "method": {"name": "r²SCAN", "program": "dft", "known_error": "In our tests on 74 crystals, none a known magnet or with a U, 83 quadrupole couplings lay typically 10% from the measured ones, but small ones can be far off, and in four salts with nearly degenerate d orbitals Fe's Mössbauer splittings were mostly 1.6 to 3 times too large."}, "notes": ["The gradients are for atoms at rest. Vzz is the tensor's principal value of largest size. A coupling is the size of eQVzz/h, for the isotope's tabulated quadrupole moment Q (Stone, IAEA, INDC(NDS)-0833, 2021).", "Spin–orbit coupling is left out, which can move the gradients at and beside Hf. In our tests it moved some heavy elements' by next to nothing, and Bi's in Bi₂Se₃ by over half.", "The gradients are those of the magnetic state, whose order, uneven filling of the orbitals or slight distortion can give a site a gradient or an asymmetry that the structure's symmetry forbids. Where it makes a site's atoms differ, the largest is given. An NQR line leaves out the hyperfine field of that order, which would split it.", "The remaining notes are on the crystal's structure and ground state.", "r²SCAN can give a metal moments that are too large, or that the real one lacks, and can choose the wrong order."], "caution": "Some of these results are doubtful; see the notes after them.", "values": {"sites": {"Hf": {"Vzz_1e21_V_per_m2": -11.0, "asymmetry": 0.42, "isotope": "177Hf", "quadrupole_coupling_size_MHz": 894, "highest_NQR_line_MHz": 188}, "Mn": {"Vzz_1e21_V_per_m2": null}, "Al": {"Vzz_1e21_V_per_m2": -2.89, "asymmetry": 0.1, "Vzz_axis": "along c", "isotope": "27Al", "quadrupole_coupling_size_MHz": 10.2, "highest_NQR_line_MHz": 3.07}, "Ge": {"Vzz_1e21_V_per_m2": -3.61, "asymmetry": 0.0, "isotope": "73Ge", "quadrupole_coupling_size_MHz": 17.1, "highest_NQR_line_MHz": 2.85}}}, "structure": {"cell": {"a": 6.6, "c": 3.973}, "sites": [["Hf", "3f", 0.399, 0, 0], ["Mn", "1a", 0, 0, 0], ["Al", "3g", 0.7691, 0, 0.5], ["Ge", "2d", "1/3", "2/3", 0.5]], "relaxed_in": "r²SCAN", "starting_structure": "a calculated one from the Alexandria database"}, "ground_state": {"method": "r²SCAN", "program": "dft", "energy_above_hull_meV_per_atom": 60, "magnetic_order": "antiferromagnetic", "kind_of_order_is_decided_in_this_method": false}, "notes_on_the_results": {"notes": ["In 10²¹ V/m², Vzz comes out as −0.26 (asymmetry 0.27) at Mn. That isn't given as a value, since it changes much with the k-points.", "By Löwdin's projections, Al's p orbital along the axis of Vzz holds 0.93 electrons, and the two across it 0.69 each on average. These counts move charge from anions to cations, so they compare only between sites with like neighbours, and to about 0.03 electron. In our tests such counts followed large changes of a gradient, but not always those of about 10%.", "At Hf and Ge, a coarser mesh of k-points may change the gradient by up to a quarter, or by 0.04 × 10²¹ V/m² where it is small.", "The remaining notes are on the crystal's structure and ground state.", "The magnetic order is undecided, since the lowest states are too close to rank with confidence."]}, "run_times": {"this_property": ["r²SCAN single point with electric field gradients, 2 runs (18 atoms, spin-polarised): 4.8 min (384 k-points) and 8.4 min (640 k-points) on 16 vCPUs (AMD EPYC).", "r²SCAN single point (18 atoms, 384 k-points, spin-polarised): 4.8 min on 16 vCPUs (AMD EPYC).", "Together these used 4.8 vCPU-hours."]}}